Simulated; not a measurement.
{"formula": "TlAmMo2O8", "space_group": "P4/nnc", "property": "magnetic ordering temperature, exchange couplings and magnons", "method": {"name": "r²SCAN fit to collinear orders' energies, with a classical Monte Carlo", "program": "The DFT code and UppASD 6.0.2", "known_error": "Our tests had too few crystals with such spins to give its error."}, "notes": ["These values belong to the calculated collinear order, which may well not be the real one, and another order would have others.", "The couplings are from the energies of collinear orders, with the relaxed crystal held. 10 runs were made, in cells of up to 48 atoms. The k-meshes have 32 to 75 points.", "The Curie–Weiss temperature is much rougher than an ordering temperature, and can have the wrong sign where couplings compete.", "With the same couplings, quantum spins S would have mean-field and Curie–Weiss temperatures (S + 1)/S times as large as these classical ones.", "The remaining notes are on the crystal's structure and ground state.", "Nearly all the compounds of Am from which the hull is built are copies of like elements' compounds, so a missing competing phase is likelier than usual.", "A partly filled 5f shell has several states in r²SCAN, and a calculation can end in one that is up to 0.1 eV per atom above the lowest, with another gap and another ranking of the magnetic orders. In our tests against measurement, r²SCAN bound trivalent americium too weakly, by about 0.8 eV for each Am atom, and tetravalent by 0.4. So it can make americium divalent where it really isn't.", "The ground state's moments on americium are the spins alone, without the orbital moments that spin–orbit coupling brings. In trivalent americium, the usual kind, the orbital moment cancels the spin, so americium may really have no moment.", "r²SCAN puts the filled 5f levels of americium too high and the empty ones too low, so the real gap may be much wider than r²SCAN's, as it was by 1.5 to 2 eV in our tests of three dioxides.", "The ground state's two gaps alone don't show whether spin–orbit coupling has inverted the bands.", "With spin–orbit coupling a gap in r²SCAN is usually too narrow, unless the bands are inverted, so it needn't be nearer the real one than the gap without.", "r²SCAN can choose the wrong magnetic order, or give one to a crystal that really has none."], "caution": "The crystal's structure or ground state is in some doubt; see the notes after the results.", "values": {"curie_temperature_K": null}, "structure": {"origin_choice": 2, "cell": {"a": 6.299, "c": 9.544}, "sites": [["Tl", "2a", 0.25, 0.25, 0.25], ["Am", "2b", 0.25, 0.25, 0.75], ["Mo", "4d", 0.25, 0.75, 0], ["O", "16k", 0.0549, 0.6375, 0.111]], "relaxed_in": "r²SCAN", "starting_structure": "a guess, made by putting other elements into another crystal's structure, with its cell estimated from like compounds, by learned potentials and a fit to DFT's volumes"}, "ground_state": {"method": "r²SCAN", "program": "dft", "energy_above_hull_meV_per_atom": 0, "magnetic_order": "ferromagnetic", "kind_of_order_is_decided_in_this_method": false}, "notes_on_the_results": {"notes": ["Because of the f moments of Am, none of the figures below is given as a value.", "They are fitted to E = −Σ J e·e over pairs of unit vectors, so a positive J favours parallel spins. There are 3 couplings, out to 8.9 Å, which take in those of longer bonds. Of the couplings, 1 is too small to tell from none, and taken as none. The fit misses the energies by 0.00 meV per spin, where those energies span 0.81 meV per spin. The spins are Am 6.0 μB, by the orders' net moments. Spin–orbit coupling is left out, and the functional describes the f moments of Am badly, so what follows may be far from the truth.", "The chief couplings in meV, each with the first atom's number of such neighbours: Am–Am +0.02 (4 at 6.30 Å), +0.10 (8 at 6.53 Å).", "All of one atom's couplings add up to: Am +0.89 meV.", "In the model this order is stable against every small turn, so no spiral, canting or other order lies lower.", "In a classical Monte Carlo (UppASD) it orders at 2.7 K, against 3.4 K in mean field. The Curie–Weiss temperature is +3.4 K for these classical spins.", "Magnons, by UppASD's linear spin-wave theory without anisotropy: their band is 0.54 meV wide, and the stiffness D of ħω = Dq² is 2.0 meV Å², the geometric mean of three principal values that run from 1.6 to 3.1. That is an exchange stiffness A of 0.02 pJ/m.", "The remaining notes are on the crystal's structure and ground state.", "The magnetic order is undecided, since the lowest states are too close to rank with confidence.", "The gap depends on the order: in r²SCAN and on the same k-points, another state, with opposed spins and no net moment, has a gap that is 0.14 eV wider."]}, "run_times": {"this_property": ["r²SCAN single point, 10 runs (spin-polarised): from 28 s (24 atoms, 75 k-points) to 3.8 min (48 atoms, 45 k-points) on 16 vCPUs (Intel Xeon), summing to 18 min.", "UppASD, classical Heisenberg Monte Carlo temperature scan with the model's ground state and spin waves (2 spins and 12 couplings per cell, supercells of some thousands of spins): 20 s on 16 vCPUs (AMD EPYC).", "Together these used 4.9 vCPU-hours."]}}